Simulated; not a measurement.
{"formula": "Sr2IrO4", "space_group": "I4_1/acd", "property": "dilute substitutional solute", "of": {"solute": "Cu"}, "method": {"name": "r²SCAN supercell, relaxed in a fixed cell and corrected for its strain", "program": "dft", "known_error": "In pure non-magnetic metals, plain r²SCAN missed 22 measured heats of solution by 0.13 eV on average and up to 0.5, 32 changes of volume by 0.6 Å³ and up to 3.8, with transition metals' the worst, and 18 bindings with a vacancy by 0.07 eV and up to 0.2, and all three heats at saturation were 0.3 to 0.7 eV too high; no compound was checked; no magnet was checked in this functional."}, "notes": ["One atom of Cu took the place of one of Ir or Sr or O in a ferromagnetic supercell of 112 atoms that repeats every 10.9 Å, and the atoms were relaxed in the fixed cell. Each of four unlike sites was calculated.", "An element's sites are numbered in the order in which the structure lists them.", "The values leave out spin–orbit coupling.", "The remaining notes are on the crystal's structure and ground state.", "Without a U, r²SCAN can turn an insulating oxide or halide with moments into a metal.", "The magnetic orders were compared without spin–orbit coupling, which is strong on Ir, and can change which is lowest.", "r²SCAN can give a metal moments that are too large, or that the real one lacks, and can choose the wrong order."], "caution": "The crystal's structure or ground state is in some doubt; see the notes after the results.", "values": {"replaces": "Ir", "heat_of_solution_from_its_element_eV": 0.08, "chemical_potential_of_the_replaced_atom_for_that_heat_from_its_element_eV": -0.06, "heat_of_solution_at_saturation_eV": 0.35, "change_of_volume_Å3_per_solute_atom": -0.8, "solute_moment_μB": 0.7}, "structure": {"origin_choice": 2, "cell": {"a": 5.475, "c": 25.923}, "sites": [["Sr", "16d", 0, 0.25, 0.0504], ["Ir", "8a", 0, 0.25, 0.375], ["O", "16d", 0, 0.25, 0.2952], ["O", "16f", 0.1963, 0.4463, 0.125]], "relaxed_in": "r²SCAN", "starting_structure": "a measured one from the Crystallography Open Database"}, "ground_state": {"method": "r²SCAN", "program": "dft", "energy_above_hull_meV_per_atom": 7, "magnetic_order": "ferromagnetic", "kind_of_order_is_decided_in_this_method": false}, "notes_on_the_results": {"notes": ["Its heat of solution on Ir is 0.08 eV, counted from fcc Cu (space group Fm-3m). That is for the growth of the host that favours the solute most, with a chemical potential, counted from the element at 0 K, of −0.06 eV for Ir, in equilibrium with solid Sr₇Ir₄O₁₅ (structure by analogy), solid Sr₄IrO₆ from the Materials Project and solid Sr₃IrO₆ (structure by analogy). The heat would be 1.68 eV on Sr, 4.53 eV on O2 and 4.72 eV on O1, in the growth that favours each. So those differences needn't be site preferences. The Cu prefers the site of Ir to that of Sr by 1.60 eV where the host is grown poorest in Ir or Sr, and the site of Ir to that of Sr by 1.57 eV where it is poorest in O. At saturation the heat on Ir is 0.35 eV, with chemical potentials, counted from the elements at 0 K, of −0.27 eV for Cu and −0.06 eV for Ir, in equilibrium with solid Sr₇Ir₄O₁₅ (structure by analogy), solid Sr₄IrO₆ from the Materials Project, solid Sr₃IrO₆ (structure by analogy) and solid Sr₃CuIrO₆ from the Materials Project. That heat depends on how stable solid Sr₇Ir₄O₁₅ and solid Sr₃IrO₆ really are, for which only a predicted structure was used. The higher the heat at saturation, the less dissolves.", "With the Cu on Ir, relaxing moves the nearest atoms: 6 O by 0.04 Å outwards. The Cu stays on the site, and as nearest neighbours has 6 O at 2.02 to 2.12 Å. By the cell's stress and the host's bulk modulus, each atom of Cu would shrink the crystal by 0.8 Å³, or 6% of a mean atom's volume. The Cu has a moment of 0.71 μB, along the host's. It changes the crystal's net moment by +2.41 μB.", "On Sr the Cu would change the volume by −8.1 Å³, ends 0.78 Å off the site, has a moment of 0.15 μB along the host's, and has 2 O at 1.94 to 1.99 Å. On O2 it would change the volume by +11.8 Å³, ends 0.70 Å off the site, has next to no moment, and has 1 O at 2.06 Å and 2 Ir at 2.27 Å. On O1 it would change the volume by +12.1 Å³, has next to no moment, and has 1 Ir at 2.33 Å and 1 Sr at 2.62 Å.", "No site between the atoms was calculated. Each cell was relaxed again after the Cu had been pushed 0.3 Å off its place, so that no symmetry could hold it. That gained no more than 0.02 eV. A lower form may still have been missed. Zero-point motion and the entropy of vibrations are left out.", "The remaining notes are on the crystal's structure and ground state.", "The magnetic order is undecided, since the lowest states are too close to rank with confidence.", "The Ir ions lie on a symmetry axis and, by a rough count from the net moment, may have their d level partly filled. Uniform strains that split it led to no clearly lower state, but no run started from a Jahn–Teller distortion that alternates from ion to ion. So r²SCAN could have missed a gap that needs such a distortion, or an order of the orbitals or charges.", "The ground state's Fermi level lies about 0.7 eV below a gap of about 0.8 eV, with 4 holes between them for every 28 atoms.", "Spin–orbit coupling takes the ground state's largest spin moment from 0.46 to 0.09 μB."]}, "run_times": {"this_property": ["Choice of a supercell, 2 runs: 1 to 2 s each on 16 vCPUs (AMD EPYC).", "r²SCAN single point (28 atoms, 384 k-points, spin-polarised): 78 s on 16 vCPUs (AMD EPYC).", "r²SCAN single point, 10 runs (spin-polarised): from 63 s (28 atoms, 384 k-points) to 3.6 min (112 atoms, 12 k-points) on 16 vCPUs (AMD EPYC), summing to 26 min.", "r²SCAN single point, 4 runs (112 atoms, 96 k-points, spin-polarised): 7.5 to 11 min each on 32 vCPUs (AMD EPYC), summing to 38 min.", "r²SCAN relaxation in a fixed cell, 13 runs (112 atoms, 12 k-points, spin-polarised): from 3.5 min (5 steps) to 7.0 min (10 steps) on 16 vCPUs (AMD EPYC), summing to 66 min.", "Together these used 45 vCPU-hours.", "Its runs, timed or not, include those on the perfect crystal, but not any shared ones behind its elements' energies and its competing phases."]}}